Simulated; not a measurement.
{"formula": "ZrIrP", "space_group": "P2_1/m", "property": "Bader charges", "method": {"name": "r²SCAN, with Bader's analysis of the density", "program": "our DFT code", "known_error": "In our tests on over 100 crystals, our DFT code's and VASP's mean charges of an element differed by 0.01 e in the median, and by about 0.3 e at most, in perchlorates, where our DFT code's match a calculation with all the electrons."}, "notes": ["Sites are numbered by element in the order of the structure's list, and are given only where an element's atoms differ by 0.05 e or more.", "A Bader charge is not an oxidation state: in a salt it's usually smaller, and in an alloy it also counts how the atoms share the space.", "Our own script averages the atoms' charges, and gives any maximum of the density on a bond between two like atoms of a non-metal or metalloid to those atoms.", "Electrons between the atoms, as in an electride, count as an atom's unless the density has a maximum there.", "The values leave out spin–orbit coupling."], "caution": "The crystal's structure or ground state is in some doubt; see the notes after the results.", "structure": {"cell": {"a": 6.476, "b": 3.875, "c": 11.076, "beta": 90.44}, "sites": [["Zr", "2e", 0.0255, 0.25, 0.2113], ["Zr", "2e", 0.5287, 0.25, 0.1194], ["Zr", "2e", 0.6529, 0.25, 0.4212], ["Ir", "2e", 0.0172, 0.25, 0.5922], ["Ir", "2e", 0.1475, 0.25, 0.9582], ["Ir", "2e", 0.6338, 0.25, 0.7074], ["P", "2e", 0.2387, 0.25, 0.4171], ["P", "2e", 0.269, 0.25, 0.7505], ["P", "2e", 0.7605, 0.25, 0.9177]], "relaxed_in": "r²SCAN", "starting_structure": "a calculated one from the Alexandria database"}, "values": {"mean_charges_e": {"Zr": 1.7, "Ir": -0.85, "P": -0.84}, "charges_of_unlike_sites_e": {"Ir1": -0.75, "Ir2": -0.89, "Ir3": -0.91, "P1": -0.74, "P2": -0.95, "P3": -0.84}, "mean_basin_volumes_Å3": {"Zr": 12.7, "Ir": 18.3, "P": 15.3}}, "ground_state": {"method": "r²SCAN", "program": "our DFT code", "energy_above_hull_meV_per_atom": 20, "magnetic_order": "none"}, "notes_on_the_results": {"notes": ["The remaining notes are on the crystal's structure and ground state.", "The crystal lies 20 meV per atom above another structure of this formula, one built by analogy with a form of ZrRhP, in space group Pnma."]}, "run_times": {"this_property": ["Our DFT code, r²SCAN single point with Bader charges (18 atoms, 324 k-points): 26 s on 16 vCPUs (Intel Xeon)."]}}